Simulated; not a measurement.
{"formula": "LaYC", "space_group": "P3m1", "property": "Bader charges", "method": {"name": "r²SCAN+rVV10, with Bader's analysis of the density", "program": "our DFT code", "known_error": "In our tests on over 100 crystals, our DFT code's and VASP's mean charges of an element differed by 0.01 e in the median, and by about 0.3 e at most, in perchlorates, where our DFT code's match a calculation with all the electrons."}, "notes": ["A Bader charge is not an oxidation state: in a salt it's usually smaller, and in an alloy it also counts how the atoms share the space.", "Our own script averages the atoms' charges, and gives any maximum of the density on a bond between two like atoms of a non-metal or metalloid to those atoms.", "Electrons between the atoms, as in an electride, count as an atom's unless the density has a maximum there."], "values": {"mean_charges_e": {"La": 1.0, "Y": 1.26, "C": -2.26}, "mean_basin_volumes_Å3": {"La": 30.0, "Y": 24.9, "C": 20.9}}, "structure": {"cell": {"a": 3.638, "c": 6.612}, "sites": [["La", "1a", 0, 0, 0], ["Y", "1b", "1/3", "2/3", 0.4246], ["C", "1c", "2/3", "1/3", 0.2296]], "relaxed_in": "r²SCAN+rVV10", "starting_structure": "a calculated one from the Alexandria database"}, "ground_state": {"method": "r²SCAN+rVV10", "program": "our DFT code", "energy_above_hull_meV_per_atom": 46, "magnetic_order": "none"}, "run_times": {"this_property": ["Our DFT code, r²SCAN+rVV10 single point with Bader charges (3 atoms, 3,240 k-points): 22 s on 4 vCPUs (AMD EPYC)."]}}